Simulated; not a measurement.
{"formula": "Mg4Pt5Cu", "space_group": "P4/mmm", "property": "relaxed structure and formation energy", "method": {"name": "r²SCAN", "program": "our DFT code", "known_error": "On alloys and other crystals with few anions or none in our tests, it missed measured formation enthalpies by 0.05 eV per atom and volumes by 1.5% on average. Its competing phases and elements may have used any of our builds. Put on one zero, their energies agreed within 0.13 meV per atom in nine of ten, but about one magnetic run in fifty ended in another state."}, "notes": ["A learned potential took the relaxation's first steps, and DFT finished it. No distortion of lower symmetry was looked for, except any that an order of spins or orbitals brings, so the crystal may be unstable against one.", "The values with spin–orbit coupling rest on a further run, with no atom moved. All the others leave it out. In our tests on six compounds, our DFT code and VASP differed by 0.01 eV per atom on average in the coupling's effect on the formation energy.", "The hull is built from a list of measured and predicted phases of these elements, in the same method. Most of those were relaxed by a learned potential and then loosely by DFT, which in a few left the potential's cell as it was.", "In our tests the cohesive energies of 22 transition metals missed by 0.4 eV per atom on average, and a compound carries its elements' errors in proportion.", "The states at the Fermi level are averaged over about 0.1 eV.", "A label such as Mg1 counts that element's sites, in the structure's order.", "The formation energy is relative to hcp Mg, fcc Pt and fcc Cu.", "Our list of phases has no other structure of this formula, so none was compared."], "values": {"formation_energy_eV_per_atom": -0.761, "energy_above_hull_meV_per_atom": 20, "cohesive_energy_eV_per_atom": 4.68, "band_gap_eV": 0.0, "states_at_fermi_level_per_eV_per_atom": 0.26, "unenhanced_sommerfeld_coefficient_mJ_per_K2_per_mol_of_atoms": 0.61, "density_g_per_cm3": 12.56, "volume_Å3_per_atom": 15.03, "magnetic_order": "none", "formation_energy_with_spin_orbit_eV_per_atom": -0.725, "band_gap_with_spin_orbit_eV": 0.0, "states_at_fermi_level_with_spin_orbit_per_eV_per_atom": 0.27, "dimensions_of_bonding": 3, "is_polar": false, "nearest_neighbours_Å": {"Pt–Cu": 2.62, "Mg–Pt": 2.72}, "neighbours": {"Mg1": "8 Pt (4 at 2.73 and 4 at 2.74 Å) and 4 Mg at 2.95 Å [cuboctahedron]", "Mg2": "8 Pt (4 at 2.72 and 4 at 2.74 Å) and 4 Mg at 2.95 Å", "Pt1": "8 Mg at 2.74 Å and 4 Pt at 2.95 Å [cuboctahedron]", "Pt2": "8 Mg (4 at 2.73 and 4 at 2.74 Å) and 4 Pt at 2.95 Å [cuboctahedron]", "Pt3": "4 Cu at 2.62 Å, 4 Mg at 2.72 Å and 4 Pt at 2.95 Å", "Cu": "8 Pt at 2.62 Å and 4 Cu at 2.95 Å"}, "shortest_distances_of_other_pairs_Å": {"Mg–Cu": 3.31}, "lowest_mixture_of_other_formulas": [{"formula": "Mg2Pt3Cu", "space_group": "Cmmm", "share_of_atoms": 0.6, "formation_energy_eV_per_atom": -0.694, "structure_is_by_analogy": true}, {"formula": "MgPt", "space_group": "P4/mmm", "share_of_atoms": 0.4, "formation_energy_eV_per_atom": -0.912, "structure_is_by_analogy": true}], "energy_above_that_mixture_meV_per_atom": 20}, "structure": {"cell": {"a": 2.953, "c": 17.234}, "sites": [["Mg", "2g", 0, 0, 0.1027], ["Mg", "2g", 0, 0, 0.3079], ["Pt", "1c", 0.5, 0.5, 0], ["Pt", "2h", 0.5, 0.5, 0.2047], ["Pt", "2h", 0.5, 0.5, 0.4086], ["Cu", "1b", 0, 0, 0.5]], "relaxed_in": "r²SCAN", "before_relaxation": {"source": "a calculated one from the Alexandria database", "space_group": "P4/mmm", "cell": {"a": 2.956, "c": 17.739}, "sites": [["Mg", "2g", 0, 0, 0.1022], ["Mg", "2g", 0, 0, 0.307], ["Pt", "1c", 0.5, 0.5, 0], ["Pt", "2h", 0.5, 0.5, 0.2037], ["Pt", "2h", 0.5, 0.5, 0.4072], ["Cu", "1b", 0, 0, 0.5]]}}, "notes_on_the_results": {"notes": ["No lower state came from starting with parallel spins."]}, "run_times": {"relaxation_and_ground_state": ["The learned potential PET-MAD, first guess at the structure, which DFT may not use (10 atoms): 16 s on 4 vCPUs (Intel Xeon).", "Our DFT code, r²SCAN single point, 5 runs (10 atoms): from 10 s (200 k-points, light settings) to 17 s (576 k-points) on 4 vCPUs (AMD EPYC), summing to 64 s.", "Our DFT code, r²SCAN relaxation, 2 runs (10 atoms, 5 steps): 7 s (324 k-points) and 12 s (576 k-points) on 16 vCPUs (AMD EPYC).", "Our DFT code, r²SCAN single point with band energies (10 atoms, 507 k-points, bands at 169 k-points): 19 s on 16 vCPUs (Intel Xeon).", "Our DFT code, r²SCAN single point with density of states (10 atoms, 162 k-points, 1,296-point k-mesh for the density of states): 27 s on 4 vCPUs (AMD EPYC).", "Our DFT code, r²SCAN+SOC single point with density of states (10 atoms, 162 k-points, 1,296-point k-mesh for the density of states): 22 s on 16 vCPUs (AMD EPYC).", "Together these used 23 vCPU-minutes."]}}